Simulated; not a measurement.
{"formula": "Li2GeO3", "space_group": "Cmc2_1", "property": "relaxed structure and ground state", "method": {"name": "RPBE", "program": "dft", "in_general": "The crystal is relaxed with density functional theory in a plane-wave PAW code, using RPBE, a GGA functional, with spin. DFT starts from a learned potential's guess (PET-MAD or PET-OMat) where that lies near the starting structure, and from the starting structure too where the guess goes far. A few collinear magnetic orders are tried wherever a moment survives, and the relaxation keeps the starting symmetry unless such an order lowers it. All this is at 0 K, for perfectly ordered crystals, without zero-point energy, spin–orbit coupling, a Hubbard U or long-range dispersion forces."}, "values": {"volume_Å3_per_atom": 11.51, "density_g_per_cm3": 3.24, "formation_energy_eV_per_atom": -1.846, "band_gap_eV": 3.6, "least_direct_gap_eV": 3.73, "magnetic_order": "none"}, "structure": {"cell": {"a": 9.823, "b": 5.618, "c": 5.004}, "sites": [["Li", "8b", 0.1759, 0.1549, 0], ["Ge", "4a", 0, 0.3232, 0.4845], ["O", "4a", 0, 0.3677, 0.8524], ["O", "8b", 0.1523, 0.1837, 0.3952]], "relaxed_in": "RPBE", "starting_structure": "a measured one from the Crystallography Open Database", "before_relaxation": {"space_group": "Cmc2_1", "cell": {"a": 9.634, "b": 5.481, "c": 4.843}, "sites": [["Li", "8b", 0.1758, 0.156, 0], ["Ge", "4a", 0, 0.3218, 0.4847], ["O", "4a", 0, 0.3685, 0.855], ["O", "8b", 0.1522, 0.1827, 0.3933]]}}, "measured": ["Measured at an unlisted temperature: a = 9.634 Å, b = 5.481 Å and c = 4.843 Å (Zeitschrift für Kristallographie 154, 77, 1981; COD 8103600). The relaxed volume is 8.0% larger. In the measured cell, the relaxed fractional coordinates put every atom within 0.02 Å of its measured place."], "notes_on_the_results": {"notes": ["Relaxed Li₂GeO₃: space group Cmc2_1, 12 atoms in the primitive cell, 11.51 Å³ per atom, 3.24 g/cm³", "Neighbours: Li has 4 O (2 at 1.99, 1 at 2.00 and 1 at 2.23 Å) [LiO₄ tetrahedron, uneven bonds, angles 101 to 118°]. Ge has 4 O (2 at 1.75 and 2 at 1.86 Å) [GeO₄ tetrahedron, angles 103 to 118°]. O1 has 2 Ge at 1.86 Å (119° apart) and 2 Li at 2.23 Å. O2 has 1 Ge at 1.75 Å and 3 Li (2 at 1.99 and 1 at 2.00 Å). The shortest Li–Li distance is 3.05 Å, Li–Ge 3.12 Å and Ge–Ge 3.19 Å.", "Formation energy: −1.846 eV per atom, from bcc Li (space group Im-3m), Ge (space group Fd-3m) and O₂ molecules.", "Magnetism: no moments survive from a start with parallel spins.", "Band gap (RPBE): 3.60 eV, indirect, from the zone-boundary point k = (0, 0, 0.5) to Γ. The least direct gap is 3.73 eV, at Γ. Here k is in the reciprocal axes of the conventional cell."]}, "run_times": {"this_calculation": ["RPBE single point, 2 runs (12 atoms): 19 s (96 k-points, spin-polarised) and 19 s (300 k-points) on 4 vCPUs (Intel Xeon).", "RPBE relaxation (12 atoms, 96 k-points, 9 steps): 51 s on 4 vCPUs (Intel Xeon).", "RPBE single point with band energies, 2 runs (12 atoms, 72 k-points): 7 s (bands at 8 k-points) and 16 s (bands at 85 k-points) on 4 vCPUs (Intel Xeon).", "Together these used 7.5 vCPU-minutes."]}}